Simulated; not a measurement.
{"material": "amorphous Si₅₁B₂₇Ca₂₂ oxide", "nominal_atomic_percent": {"B": 10.21, "Ca": 8.32, "O": 62.19, "Si": 19.28}, "how_its_cells_were_made": "The learned potential PET-MAD-S 1.6 cooled 6 melts of about 98 atoms (starting temperature 3900 to 4300 K) at 110 to 120 K/ps, with its pressure corrected to DFT's, to 45% of their starting temperature, and then to 300 K in a few ps. VASP, in r²SCAN+rVV10 without spin, then relaxed each glass's atoms and volume at 0 K. Springs kept the hot anions from pairing. So fast a quench leaves more disorder than a real glass has, and the composition may really crystallise or unmix.", "caution": "Some of these results are doubtful; see the notes after them.", "cells": 6, "density": {"method": "The volume that VASP's r²SCAN+rVV10 gave after the learned potential's quench.", "known_error": "It was 4% from the measured density (root mean square) in 45 oxide glasses and dense films.", "g_per_cm3": 2.46}, "thermal_conductivity": {"method": "Calculated by the harmonic theory of Allen and Feldman, in r²SCAN+rVV10 without spin, by our plane-wave PAW DFT code. That relaxed each cell's atoms again at its volume, to 0.003 eV/Å, and found its force constants by perturbation theory, at 500 eV and Γ. They were interpolated to 4×4×4 wavevectors, with the long-ranged forces of the Born charges. A mode's diffusivity sums its couplings to the others by the heat flux, and we gave that sum's delta function a Gaussian's standard deviation of 1.5 meV, which is four spacings of the lower half of the modes. The modes have Bose–Einstein statistics, and the structure is frozen at every temperature. Anharmonicity, the long free paths of sound waves, any electrons' heat and a film's interfaces are left out.", "known_error": "It usually reads low, and it failed its check on films. For about 55 bulk oxide glasses at room temperature, it gave a median 0.8 of the measured value, and 0.65 to 1.1 for eight in ten. About a quarter of those were measured as diffusivities, which we multiplied by our own heat capacities. For 19 oxide and nitride films the median was 0.8 too, but that range was 0.5 to 1.6, and it predicted the changes between one laboratory's films no better than assuming none. In–Zn and In–Ga–Zn oxides read 0.45 to 0.75, and no oxide of Hf or Zr could be checked. Other temperatures are nearly unchecked, and the cold values can be much lower still, as Si₃N₄'s was at 100 K.", "numerical_tests": "In tests on three to fourteen oxide cells each, other k-points, a higher cutoff or HSE06 moved the value at 300 K by under 2%. Twice the atoms moved Al₂O₃'s by 2%, and SiO₂'s by −1 ± 8%. VASP's force constants, with our own sum, agreed within 3% in two cells.", "cautions": ["Some of these results are doubtful; see the notes after them."], "at_300_k_w_per_m_k": 0.721, "its_standard_error_over_the_cells": 0.03, "by_cell_at_300_k_w_per_m_k": {"1": 0.734, "2": 0.813, "3": 0.695, "4": 0.615, "5": 0.712, "6": 0.755}, "thermal_diffusivity_at_300_k_mm2_per_s": 0.382, "by_temperature_w_per_m_k": {"100 K": 0.388, "150 K": 0.52, "200 K": 0.609, "250 K": 0.673, "300 K": 0.721, "400 K": 0.787, "500 K": 0.829, "600 K": 0.857}, "notes_on_the_results": {"cautions": ["In cells 1 and 2, some interpolated modes away from Γ are imaginary, and are left out."]}}, "minimum_thermal_conductivity": {"method": "Cahill and Pohl's formula, for comparison, with the speeds of sound from Voigt's averages of VASP's r²SCAN+rVV10 elastic constants. For those a learned potential proposed how the ions follow a strain.", "known_error": "For about 75 oxides and nitrides, the value at 300 K was a median 1.0 times the measured one, and 0.7 to 1.6 for eight in ten. Such cells' Young's moduli average about a fifth under the measured ones, so the speeds are probably a tenth low.", "longitudinal_and_transverse_speeds_km_per_s": [5.34, 3.0], "at_300_k_w_per_m_k": 0.98, "at_high_temperature_w_per_m_k": 1.1}, "thermodynamics": {"method": "Our harmonic sums over the same r²SCAN+rVV10 modes of our DFT code, at constant volume.", "known_error": "They weren't checked against measurements. They leave out anharmonicity, expansion, the glass transition and the configurational entropy.", "heat_capacity_j_per_g_k": {"100 K": 0.299, "150 K": 0.452, "200 K": 0.576, "250 K": 0.679, "300 K": 0.765, "400 K": 0.897, "500 K": 0.988, "600 K": 1.05}, "vibrational_entropy_at_300_k_j_per_k_and_mole_of_atoms": 15.3, "zero_point_energy_mev_per_atom": 103.0}, "vibrations": {"method": "Our sums over the same harmonic r²SCAN+rVV10 modes and Allen–Feldman diffusivities of our DFT code, with the cells pooled. A participation ratio is 1 where all atoms share a mode's energy equally.", "known_error": "They weren't checked against measurements. In four cells of various glasses, VASP's wavenumbers agreed within about 5 cm⁻¹ (root mean square). So small a cell describes the lowest band poorly, and overstates a localised mode's participation ratio.", "columns": ["per cent of the modes", "their mean diffusivity in mm²/s", "per cent of the conductivity at 300 K", "their mean participation ratio at Γ", "per cent of the infrared intensity at Γ, by the Born charges of every cell"], "by_wavenumber_per_cm": {"0 to 100": [7.0, 0.719, 21.5, 0.4, 0.3], "100 to 200": [14.0, 0.516, 29.8, 0.38, 1.6], "200 to 300": [12.8, 0.403, 19.8, 0.39, 3.4], "300 to 400": [11.2, 0.307, 11.8, 0.4, 4.5], "400 to 500": [10.3, 0.255, 7.8, 0.4, 6.7], "500 to 600": [6.6, 0.184, 3.1, 0.31, 4.5], "600 to 700": [6.0, 0.17, 2.1, 0.23, 3.7], "700 to 800": [5.5, 0.182, 1.6, 0.24, 4.3], "800 to 900": [4.2, 0.1, 0.5, 0.16, 4.5], "900 to 1000": [4.5, 0.091, 0.4, 0.12, 11.3], "1000 to 1100": [7.1, 0.174, 0.9, 0.16, 21.7], "1100 to 1200": [4.7, 0.197, 0.5, 0.14, 10.2], "1200 to 1300": [2.0, 0.1, 0.1, 0.07, 5.1], "1300 to 1400": [1.5, 0.117, 0.0, 0.05, 7.0], "1400 to 1500": [2.2, 0.137, 0.1, 0.05, 8.7], "1500 to 1600": [0.3, 0.129, 0.0, 0.04, 1.2], "1600 to 1700": [0.1, 0.0, 0.0, 0.03, 0.0], "2000 to 2100": [0.2, 0.022, 0.0, 0.02, 0.8]}}, "dielectric_response": {"method": "Perturbation theory in r²SCAN+rVV10 by our DFT code, on a shifted 2×2×2 mesh, with the ions' part from the harmonic modes at Γ. One soft mode can dominate that part in a cell, so these are medians over every cell.", "known_error": "These weren't themselves checked against measurements. In 356 oxide cells both constants were a median 2% above those of a method in VASP, whose static constant erred by about 25% against measured oxides. That one was 1.6 to 1.8 times too high for five of nine films with much La or Zr, and only 0.4 to 0.6 of the four highest measured constants, those of Nb₂O₅, SrTa₂O₆, LaLuO₃ and a bismuth borate.", "electronic_dielectric_constant": 2.41, "static_dielectric_constant": 5.82, "mean_born_charges_e": {"B": 2.13, "Ca": 2.35, "O": -1.66, "Si": 3.2}}, "notes_on_the_results": {"caution": ["In these cells, as last relaxed in r²SCAN+rVV10 by our DFT code, boron has only two neighbours within 2 Å at 4 of 60 sites. The learned potential's fast quench often leaves such atoms, which a real glass needn't have. In r²SCAN+rVV10, cells with them typically have a harmonic mode at 1,800 to 2,100 cm⁻¹, which cells without them lack."]}, "run_times": ["r²SCAN+rVV10 relaxation, perturbation theory with a field and Allen–Feldman sums in our DFT code, 6 runs (98 to 100 atoms): 332 to 432 s each on 16 vCPUs (AMD EPYC)."]}